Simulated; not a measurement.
{"formula": "Cs3Y2ThS6", "space_group": "C2/m", "property": "electric field gradients and quadrupole couplings", "method": {"name": "r²SCAN+rVV10", "program": "dft", "known_error": "In our tests on 74 crystals, 83 quadrupole couplings of various elements lay typically 10% from the measured ones, and within 25% four times in five, though small ones can be far off."}, "notes": ["The gradients are for atoms at rest. Vzz is the tensor's principal value of largest size. A coupling is the size of eQVzz/h, for the isotope's tabulated quadrupole moment Q (Stone, IAEA, INDC(NDS)-0833, 2021). A site's number counts its element's sites in the structure's order.", "Spin–orbit coupling is left out, which can move the gradients at and beside Th. In our tests it moved some heavy elements' by next to nothing, and Bi's in Bi₂Se₃ by over half.", "We haven't compared a gradient at Th with measurement, so the known error doesn't cover it."], "caution": "Some of these results are doubtful; see the notes after them.", "structure": {"cell": {"a": 7.078, "b": 12.259, "c": 8.386, "beta": 106.34}, "sites": [["Cs", "2a", 0, 0, 0], ["Cs", "4g", 0, 0.3333, 0], ["Y", "4h", 0, 0.1666, 0.5], ["Th", "2d", 0, 0.5, 0.5], ["S", "4i", 0.225, 0, 0.6856], ["S", "8j", 0.2302, 0.3315, 0.6855]], "relaxed_in": "r²SCAN+rVV10", "starting_structure": "a calculated one from the Alexandria database"}, "values": {"sites": {"Cs1": {"Vzz_1e21_V_per_m2": -16.3, "asymmetry": 0.0, "isotope": "133Cs", "quadrupole_coupling_size_MHz": 1.35, "highest_NQR_line_MHz": 0.29}, "Cs2": {"Vzz_1e21_V_per_m2": -16.3, "asymmetry": 0.0, "isotope": "133Cs", "quadrupole_coupling_size_MHz": 1.35, "highest_NQR_line_MHz": 0.29}, "Y": {"Vzz_1e21_V_per_m2": 1.89, "asymmetry": 0.02}, "Th": {"Vzz_1e21_V_per_m2": 14.8, "asymmetry": 0.01, "isotope": "229Th", "quadrupole_coupling_size_MHz": 1114, "highest_NQR_line_MHz": 334}, "S1": {"Vzz_1e21_V_per_m2": -1.11, "asymmetry": 0.53, "Vzz_axis": "towards a neighbouring Th", "isotope": "33S", "quadrupole_coupling_size_MHz": 1.86, "highest_NQR_line_MHz": 0.975}, "S2": {"Vzz_1e21_V_per_m2": -1.13, "asymmetry": 0.54, "Vzz_axis": "towards a neighbouring Th", "isotope": "33S", "quadrupole_coupling_size_MHz": 1.89, "highest_NQR_line_MHz": 0.989}}}, "ground_state": {"method": "r²SCAN+rVV10", "program": "dft", "energy_above_hull_meV_per_atom": 17, "magnetic_order": "none"}, "notes_on_the_results": {"notes": ["By Löwdin's projections, S1's p orbital along the axis of Vzz holds 1.56 electrons, and the two across it 1.59 each on average; S2's p orbital along the axis of Vzz holds 1.56 electrons, and the two across it 1.59 each on average. These counts move charge from anions to cations, so they compare only between sites with like neighbours, and to about 0.03 electron. In our tests an imbalance of under 0.2 electron followed the gradient poorly.", "At Cs1, Cs2, Y and Th, a coarser mesh of k-points may change the gradient by up to a quarter, or by 0.04 × 10²¹ V/m² where it is small.", "The remaining notes are on the crystal's structure and ground state.", "The ground state's Fermi level lies about 0.5 eV above a gap of about 2.7 eV, with 1 electron between them for every 12 atoms."]}, "run_times": {"this_property": ["r²SCAN+rVV10 single point with electric field gradients, 2 runs (12 atoms): 18 s (240 k-points) and 81 s (567 k-points) on 16 vCPUs (Intel Xeon).", "r²SCAN+rVV10 single point (12 atoms, 240 k-points): 22 s on 16 vCPUs (Intel Xeon).", "Together these used 32 vCPU-minutes."]}}